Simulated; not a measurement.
{"formula": "Mg2ZnTe3", "space_group": "Cc", "property": "quasiparticle band gap", "method": {"name": "G₀W₀ from r²SCAN, without phonons or spin–orbit coupling, but for the values that name the coupling", "program": "dft", "known_error": "In our tests on 16 semiconductors with heavy atoms, none an oxide, G₀W₀ from r²SCAN missed the measured band gap by 0.2 eV on average without spin–orbit coupling, and by 0.13 with it."}, "notes": ["For the gap with spin–orbit coupling, each band edge is moved as the coupling moves it in r²SCAN.", "The DFT code gives the quasiparticle levels, and our own scripts extrapolate them in plane waves and k-points and interpolate them onto a denser mesh of k-points."], "structure": {"cell": {"a": 7.737, "b": 13.444, "c": 7.714, "beta": 109.17}, "sites": [["Mg", "4a", 0, 0.0841, 0], ["Mg", "4a", 0.0006, 0.253, 0.5006], ["Zn", "4a", 0.0012, 0.4199, 0.0014], ["Te", "4a", 0.3633, 0.4159, 0.1189], ["Te", "4a", 0.3799, 0.2421, 0.6199], ["Te", "4a", 0.3824, 0.077, 0.1364]], "relaxed_in": "r²SCAN+rVV10", "starting_structure": "a calculated one from the Alexandria database"}, "values": {"band_gap_eV": 3.53, "gap_type": "direct", "valence_top_at": "Γ", "conduction_bottom_at": "Γ", "least_direct_gap_eV": 3.53, "numerical_error_eV": 0.06, "quasiparticle_weight_at_valence_top": 0.78, "quasiparticle_weight_at_conduction_bottom": 0.81, "gap_between_the_same_states_in_r²SCAN_eV": 2.65, "gap_between_the_same_states_with_bare_exchange_eV": 8.4, "band_gap_with_spin_orbit_eV": 3.28, "least_direct_gap_with_spin_orbit_eV": 3.28}, "ground_state": {"method": "r²SCAN+rVV10", "program": "dft", "energy_above_hull_meV_per_atom": 14, "band_gap_eV": 2.6, "band_gap_with_spin_orbit_eV": 2.35, "magnetic_order": "none"}, "notes_on_the_results": {"notes": ["G₀W₀ starts from r²SCAN without rVV10, whose gap on this structure is 2.65 eV.", "On 18 k-points, with the screening and the empty bands cut off at 100 eV, G₀W₀'s gap is an unconverged 3.44 eV. Extrapolating the mesh, from 8 and 18 points, changes that by +0.02 eV. Extrapolating the basis, by runs with harder PAW files and cutoffs of up to 260 eV on a coarser mesh, and by a remainder that is fitted to higher cutoffs in small cells, changes it by +0.07 eV. The numerical error is about ±0.06 eV, mostly from the basis."]}, "run_times": {"this_property": ["G₀W₀@r²SCAN quasiparticle energies with their ground state, 3 runs (12 atoms): from 12 s (2×2×2 k-mesh, 941 bands, 100 eV screening cutoff) to 60 s (18 k-points, 941 bands, 100 eV screening cutoff) on 16 vCPUs (AMD EPYC), summing to 1.7 min.", "G₀W₀@r²SCAN quasiparticle energies with their ground state, 3 runs (12 atoms, 1 k-point): from 10 s (941 bands, 100 eV screening cutoff) to 30 s (1,912 bands, 165 eV screening cutoff) on 4 vCPUs (Intel Xeon), summing to 56 s.", "r²SCAN+rVV10 single point with band energies (12 atoms, 3×3×3 k-mesh, bands at 6 k-points): 21 s on 4 vCPUs (Intel Xeon Platinum 8488C).", "r²SCAN single point, 2 runs (12 atoms): 28 s (3×3×3 k-mesh) and 40 s (5×5×5 k-mesh) on 4 vCPUs.", "r²SCAN single point with band energies, 2 runs (12 atoms, 3×3×3 k-mesh): 19 s (bands at 5 k-points) and 2.6 min (bands at 80 k-points) on 4 vCPUs.", "r²SCAN+SOC single point with band energies (12 atoms, 3×3×3 k-mesh, with a search for the band edges over many further k-points): 21 s on 16 vCPUs (Intel Xeon 6975P-C).", "Together these used 54 vCPU-minutes."]}}